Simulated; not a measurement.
{"formula": "Co5PdPt6", "space_group": "Cmmm", "property": "Bader charges", "method": {"name": "r²SCAN, with Bader's analysis of the density", "program": "our DFT code", "known_error": "In our tests on over 100 crystals, our DFT code's and VASP's mean charges of an element differed by 0.01 e in the median, and by about 0.3 e at most, in perchlorates, where our DFT code's match a calculation with all the electrons."}, "notes": ["A Bader charge is not an oxidation state: in a salt it's usually smaller, and in an alloy it also counts how the atoms share the space.", "Our own script averages the atoms' charges, and gives any maximum of the density on a bond between two like atoms of a non-metal or metalloid to those atoms.", "Electrons between the atoms, as in an electride, count as an atom's unless the density has a maximum there.", "The values leave out spin–orbit coupling.", "The remaining notes are on the crystal's structure and ground state.", "r²SCAN puts the magnetic metals Cr, Fe and Co too low in energy beside many of their compounds, so one that has been made can seem unstable, most of all where that element is among its competing phases.", "r²SCAN can give a metal moments that are too large, or that the real one lacks, and can choose the wrong order."], "structure": {"cell": {"a": 3.845, "b": 11.392, "c": 7.541}, "sites": [["Co", "2a", 0, 0, 0], ["Co", "4i", 0, 0.3333, 0], ["Co", "4j", 0, 0.3267, 0.5], ["Pd", "2d", 0, 0, 0.5], ["Pt", "4l", 0, 0.5, 0.2398], ["Pt", "8n", 0, 0.168, 0.2446]], "relaxed_in": "r²SCAN", "starting_structure": "a calculated one from the Alexandria database"}, "values": {"mean_charges_e": {"Co": 0.62, "Pd": -0.02, "Pt": -0.51}, "mean_basin_volumes_Å3": {"Co": 10.0, "Pd": 14.2, "Pt": 16.8}}, "ground_state": {"method": "r²SCAN", "program": "our DFT code", "energy_above_hull_meV_per_atom": 8, "magnetic_order": "ferromagnetic"}, "run_times": {"this_property": ["Our DFT code, r²SCAN single point with Bader charges, with its SCF unconverged (12 atoms, 600 k-points, spin-polarised): 4.3 min on 16 vCPUs (AMD EPYC).", "Our DFT code, r²SCAN single point with Bader charges (12 atoms, 600 k-points, spin-polarised): 2.9 min on 32 vCPUs (AMD EPYC).", "Together these used 2.7 vCPU-hours."]}}